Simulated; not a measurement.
{"title": "the first reaction of F₂ near the Si–Ge dimer bond of (*GeF)(*Si)₂SiF, on Si₀.₅Ge₀.₅(100)-(2×1), with one F on each dimer atom, at site 6", "sort": "an etchant's first reaction at a bond", "process": "chemical etching, by neutral molecules or atoms in a vacuum, with no ions, light or solvent", "equation": "the surface + F₂(g) → F (on a further Si42 and a further Ge50) + F (on a further Si43), with the surface's Si42–Ge50 parted", "notation": "A star marks an atom that is bound to the rest of the solid, a dot a dangling bond, and (g) one molecule or atom in the gas.", "surface": "Si₀.₅Ge₀.₅(100)-(2×1), with one F on each dimer atom. It was made from the H-ended face, with F in place of each H.", "molecules": ["F₂, fluorine"], "method": {"slab": "The slab was cut from the bulk crystal, with 7 atomic layers and an H-capped back. The lowest 2 layers and their H are held. For this record DFT relaxed all but the 32 held atoms of the slab's 80 (Ge₂₈Si₂₈H₁₆F₈), in a periodic cell of 11.07 by 11.07 Å at 90° (1.22 nm²) that is 25 Å high. The cell's sides and the held atoms' places were set beforehand, with our DFT code, another plane-wave PAW code.", "dft": "Plane-wave PAW DFT in VASP 6.6.1, with a cutoff of 500 eV, a 2×2 mesh of k-points shifted from Γ by 0.5 and 0.5 of a step, Gaussian smearing of 0.01 eV and a dipole correction. Each gas is one molecule in a box, at the same cutoff. The PAW datasets are VASP's F_GW_new, Ge_GW, Ge_d, H_GW and Si, whose projectors are applied in real space on slabs. Of an element's two, the one with the d shell as valence is for its atoms in the bonds that the search named, those that leave, those bound to N, O or F before the step, and a gas's. Structures were converged on r²SCAN+rVV10's own forces, to 0.03 eV/Å unless a doubt says otherwise, by our optimiser, in which a learned potential only chooses the next point. Each energy is then a single point from a fresh start, with its total moment held at a whole number. Where a closed shell on a slab had orbitals that polarise easily, or a narrow gap, a start with opposed moments was tried too, and a triplet if that won, if the gap was narrow or, in r²SCAN+rVV10, if one atom had filled and empty levels close together. A molecule with a small gap was tried at other total moments. Other methods began from r²SCAN+rVV10's moments, and on a slab kept an open shell's total. The lowest state is given, and that search can miss a lower one. The values in HSE06-D3(BJ), rev-vdW-DF2 and RPBE are such single points on r²SCAN+rVV10's structures, and not those methods' own minima or saddles. RPBE has no dispersion term, so can put a state that dispersion binds, as it does a large adsorbed molecule, far too high. Short launches in RPBE start each run, seed its spins, and print the charges of r²SCAN+rVV10's orbitals, which they then hold still. Their energies and forces, of which VASP can warn, aren't used. HSE06's exact exchange is on VASP's coarser grid (PRECFOCK = Fast), which by an estimate puts about 1% of such cases off by 0.02 to 0.05 eV, or over 10% of a small value.", "search": "Paths were searched with the potential PET-MAD (PET-MAD-S 1.6, learned from r²SCAN without spin), with D3(BJ) added. From 3 choices of reacting atoms it relaxed 112 poses with the bonds half made, tried to climb from 20 of them to saddles, and drove the bonds from 10 other starts, and found 11 paths, repeats included. The choices were of these sorts: end on; side on. 3 of the lowest paths were then tried in DFT. The record gives one that runs downhill from the gas if there is one, and otherwise the lowest, preferring those without side reactions. Each saddle has a negative curvature in DFT, and was followed down on both sides. A lower path, or another reaction altogether, may exist. Any barrier between the gas and the path's start wasn't searched for in DFT. Beside those counts, a second search from 40 new starts, with another learned potential, offered DFT no further path. Paths that begin after some other reaction were refused.", "zero_point_terms": "They are harmonic, from the vibrations of 7 atoms at and around the reacting bonds, with all the others held. DFT's are from central differences of 0.03 Å, which soften the turning of an X–H, so that a free H₂'s or HF's reads up to about 200i cm⁻¹. "}, "known_errors": ["Where 17 saddles from the same search were set against experiments, mostly for small molecules on silicon and metals, r²SCAN+rVV10's energy from the gas was off by 0.38 eV on average (70% of their mean size), and too low in 16. Against seven measured activation energies of eliminations from silanes, halodisilanes and germanes in the gas, r²SCAN+rVV10 with zero-point terms was off by 0.18 eV on average (8%), and missed our mark on the changes between like reactions (0.28 eV off, or about 100% of their mean size). On those molecules ωB97M-V (7%) and CCSD(T) (5%) met our marks. The highest step of one atom's removal didn't predict the measured activation energies of eight whole etches of Si and SiO₂, and missed our mark. Three of those, all by halogens or their atoms, had a stage for which no path to a stable product was found, and the other five were off by 0.8 eV on average (about 80%). These checks, and any counts of repeated searches, are from calculations in our DFT code, another code. The quickest 26 of 28 steps that were searched afresh in both codes had the same sort of outcome, though in one a search found only a part of the path. Their r²SCAN+rVV10 barriers and other energies differed by a mean 0.018 eV (under 2%), and by at most 0.05 eV but for two reaction energies (0.13 and 0.28 eV), whose searches probably found different products. The other 2 weren't compared.", "In a random 44 steps with a whole barrier, a harder search from another seed moved that by a mean 0.04 eV (3%), and lowered no highest saddle by over 0.05 eV, but in two it found only a barrier 0.3 or 0.5 eV (5 or 48%) higher. Of eight with a partial or stray path, it lowered one by 1.05 eV (75% of those barriers' mean). Of 11 with no barrier, it gave a saddle in one. ", "Energies are electronic ones, extrapolated to no smearing, with no zero-point, thermal or entropy terms and no spin–orbit coupling. They hold for this slab and coverage, and the slab's size wasn't varied for this case.", "Only this bond was searched, so the etchant may react more easily at another. "], "doubts": ["The alloy is one random arrangement, with each layer half Ge and every dimer Si–Ge, whereas Ge gathers at a real face.", "Some of these results are doubtful; see the notes after them."], "reacting_bonds": {"mechanism_searched": "A search for the cleavage of just this bond found no path from the whole etchant and surface. So this one asked only for one F–F bond's parting beside it, and the equation tells what followed.", "how_the_search_began": "end on", "bonds_to_break": ["F81–F82"], "pairs_that_the_search_drew_together": ["Ge54–F81"]}, "outcome": "One saddle was found on the path.", "values": [{"quantity": "barrier", "definition": "The energy of the saddle less that of the path's start.", "eV": {"r²SCAN+rVV10": 0.06, "HSE06-D3(BJ)": 0.14, "rev-vdW-DF2": 0.01, "RPBE": 0.08}, "agreement": "The slab's 3 methods with dispersion span 0.13 eV.", "zero_point_term_to_add_eV": {"r²SCAN+rVV10": -0.03}}, {"quantity": "saddle's energy from the gas", "definition": "The energy of the saddle less that of the reactants apart. It's negative where the saddle lies below the gas's level.", "eV": {"r²SCAN+rVV10": -0.2, "HSE06-D3(BJ)": 0.16, "rev-vdW-DF2": -0.14, "RPBE": 0.35}, "agreement": "The slab's 3 methods with dispersion disagree on the sign, and span 0.36 eV, or 180% of r²SCAN+rVV10's value. RPBE, without dispersion, has the opposite sign to r²SCAN+rVV10.", "zero_point_term_to_add_eV": {"r²SCAN+rVV10": 0.01}}, {"quantity": "reverse barrier", "definition": "The energy of the saddle less that of the path's end.", "eV": {"r²SCAN+rVV10": 5.44, "HSE06-D3(BJ)": 5.48, "rev-vdW-DF2": 5.25, "RPBE": 5.05}, "agreement": "The slab's 3 methods with dispersion span 0.23 eV, or 4% of r²SCAN+rVV10's value.", "zero_point_term_to_add_eV": {"r²SCAN+rVV10": -0.04}}, {"quantity": "largest rise", "definition": "Each method's own largest rise from one state to a later one, between the reactants and the products, among the states that it calculated. In r²SCAN+rVV10 it's from the path's start to the saddle.", "eV": {"r²SCAN+rVV10": 0.06, "HSE06-D3(BJ)": 0.16, "rev-vdW-DF2": 0.01, "RPBE": 0.35}, "agreement": "The slab's 3 methods with dispersion span 0.15 eV.", "zero_point_term_to_add_eV": {"r²SCAN+rVV10": -0.03}}, {"quantity": "adsorption energy", "definition": "The energy of the path's start less that of the reactants apart. It's negative where the gas binds, before it reacts. Only places near the reacting sites were searched.", "eV": {"r²SCAN+rVV10": -0.25, "HSE06-D3(BJ)": 0.02, "rev-vdW-DF2": -0.16, "RPBE": 0.27}, "agreement": "The slab's 3 methods with dispersion lie on both sides of zero, and span 0.27 eV, or 108% of r²SCAN+rVV10's value. RPBE, without dispersion, has the opposite sign to r²SCAN+rVV10.", "zero_point_term_to_add_eV": {"r²SCAN+rVV10": 0.03}}, {"quantity": "reaction energy", "definition": "The energy of the path's end less that of the reactants apart. It's negative where the step releases energy. The product is the minimum in which this path ends, and may not be the lowest.", "eV": {"r²SCAN+rVV10": -5.64, "HSE06-D3(BJ)": -5.32, "rev-vdW-DF2": -5.4, "RPBE": -4.7}, "agreement": "The slab's 3 methods with dispersion agree on the sign, and span 0.32 eV, or 6% of r²SCAN+rVV10's value. RPBE, without dispersion, has the same sign as r²SCAN+rVV10.", "zero_point_term_to_add_eV": {"r²SCAN+rVV10": 0.05}}], "rate_constants": {"about": "log₁₀ of rates in s⁻¹ over one saddle at one site, by harmonic transition-state theory. Each takes its method's energies, and r²SCAN+rVV10's quantum vibrations of the atoms that the zero-point terms cover, with those under 50 cm⁻¹ raised to that. The spread is that of the methods with dispersion. It isn't the whole error, since tunnelling, other paths, anharmonic motion and the other atoms' entropy are left out. None is given where a barrier is too low for the theory, or from a molecule that the method binds by under 3kT. They haven't been checked against measurements, and aren't rates of growth or etching.", "tables": [{"of": "From the gas over the saddle. It's for a free site and an ideal gas at 1 Torr, and holds while adsorbed molecules mostly desorb again. None is given where they would mostly fill the site.", "rates": [{"celsius": 25, "log10_per_second": {"r²SCAN+rVV10": null, "HSE06-D3(BJ)": -0.6, "rev-vdW-DF2": 4.5, "RPBE": -3.9}}, {"celsius": 250, "log10_per_second": {"r²SCAN+rVV10": 4.2, "HSE06-D3(BJ)": 0.8, "rev-vdW-DF2": 3.7, "RPBE": -1.1}, "spread_in_decades": 3.4}, {"celsius": 600, "log10_per_second": {"r²SCAN+rVV10": 3.7, "HSE06-D3(BJ)": 1.7, "rev-vdW-DF2": 3.4, "RPBE": 0.6}, "spread_in_decades": 2.0}]}, {"of": "Backwards from the path's end over the saddle. ", "rates": [{"celsius": 25, "log10_per_second": {"r²SCAN+rVV10": -78.4, "HSE06-D3(BJ)": -79.0, "rev-vdW-DF2": -75.2, "RPBE": -71.8}, "spread_in_decades": 3.8}, {"celsius": 250, "log10_per_second": {"r²SCAN+rVV10": -38.9, "HSE06-D3(BJ)": -39.2, "rev-vdW-DF2": -37.1, "RPBE": -35.2}, "spread_in_decades": 2.1}, {"celsius": 600, "log10_per_second": {"r²SCAN+rVV10": -17.9, "HSE06-D3(BJ)": -18.1, "rev-vdW-DF2": -16.8, "RPBE": -15.7}, "spread_in_decades": 1.3}]}]}, "notes": ["In the potential, 8 of the 11 paths that were found reached the product with no saddle."], "states": {"about": "All of these are r²SCAN+rVV10's, unless a key names another method. An atom's number is its place in the cell, and a bonded neighbour is any atom within about 1.3 times the sum of the covalent radii, which at a saddle can be a mere contact. Energies count from the surface before the step, with any arriving gas far away. An imaginary wavenumber is from DFT's curvature along a direction that the optimiser's model gave, so its size is roughly a lower limit. A slab's gap and edges are those of the whole thin slab at its k-points, surface states and underside included, so they aren't the material's own. Those points omit Γ, so they can overstate even the slab's gap, and serve only to compare states. Where a molecule has no bound empty level, its LUMO is a state of its box. The dipole is the whole cell's, and is positive where its positive end is on top. Bader's charges are left out where their basins were doubtful, and on a slab with covalent bonds between like atoms, where their signs can mislead. Hirshfeld's are on another scale, and are usually several times smaller. ", "in_order": [{"state": "the surface before the step", "is": "a minimum", "bonded_neighbours_Å": {"Ge54": "F78 1.75, Si43 2.40, Si55 2.47, Ge46 2.44"}, "hirshfeld_charges_e": {"Ge54": 0.19}, "gap_eV": {"r²SCAN+rVV10": 1.41, "HSE06-D3(BJ)": 1.82}, "band_edges_from_the_vacuum_eV": {"r²SCAN+rVV10": {"highest_filled": -7.05, "lowest_empty": -5.64}, "HSE06-D3(BJ)": {"highest_filled": -7.38, "lowest_empty": -5.55}}, "dipole_e_Å": -1.4}, {"state": "the arriving gas", "is": "a molecule of F₂", "lengths_Å": {"F81–F82": 1.4}, "bonded_neighbours_Å": {"F81": "F82 1.40", "F82": "F81 1.40"}, "hirshfeld_charges_e": {"F81": 0.0, "F82": 0.0}, "homo_lumo_gap_eV": {"r²SCAN+rVV10": 4.66, "HSE06-D3(BJ)": 7.13}}, {"state": "the path's start", "is": "a minimum", "energy_eV": -0.25, "lengths_Å": {"F81–F82": 1.43, "Ge54–F81": 3.16}, "bonded_neighbours_Å": {"Ge54": "F78 1.76, Si43 2.40, Si55 2.46, Ge46 2.43", "F81": "F82 1.43", "F82": "F81 1.43"}, "hirshfeld_charges_e": {"Ge54": 0.19, "F81": 0.01, "F82": 0.01}, "gap_eV": {"r²SCAN+rVV10": 0.99, "HSE06-D3(BJ)": 1.82}, "dipole_e_Å": -1.41}, {"state": "the saddle", "is": "a saddle", "energy_eV": -0.2, "lengths_Å": {"F81–F82": 1.45, "Ge54–F81": 3.03}, "bonded_neighbours_Å": {"Ge54": "F78 1.76, Si43 2.41, Si55 2.46, Ge46 2.44", "F81": "F82 1.45", "F82": "F81 1.45"}, "hirshfeld_charges_e": {"Ge54": 0.18, "F81": 0.02, "F82": 0.01}, "gap_eV": {"r²SCAN+rVV10": 0.35, "HSE06-D3(BJ)": 1.3}, "dipole_e_Å": -1.43}, {"state": "the path's end", "is": "a minimum", "energy_eV": -5.64, "lengths_Å": {"F81–F82": 2.67, "Ge54–F81": 2.99}, "bonded_neighbours_Å": {"Ge54": "F78 1.76, Si43 2.38, Si55 2.45, Ge46 2.45", "F81": "Si43 1.67", "F82": "Si42 1.73, Ge50 1.98"}, "hirshfeld_charges_e": {"Ge54": 0.18, "F81": -0.2, "F82": -0.1}, "gap_eV": {"r²SCAN+rVV10": 1.35, "HSE06-D3(BJ)": 1.77}, "dipole_e_Å": -1.39, "other_bonds_since_the_reactants": "Si42–F82, Si43–F81 and Ge50–F82 formed, and Si42–Ge50 parted"}]}, "structures": {"about": "Positions in Å of the reacting groups and the atoms that hold them, with the vacuum along +z. The minima and saddles are r²SCAN+rVV10's. The slab is periodic in its plane, so two bonded atoms may be printed a cell apart.", "the path's start": "Si42 6.96 6.86 13.89; Si43 4.10 9.76 13.88; Ge46 1.31 6.95 13.92; Ge50 8.86 7.76 15.07; Ge54 2.20 8.90 15.07; Si55 0.46 10.63 15.07; F78 2.49 8.51 16.76; F81 4.79 8.29 16.77; F82 6.22 8.32 16.77", "the saddle": "Si42 6.97 6.86 13.90; Si43 4.10 9.76 13.88; Ge46 1.31 6.95 13.93; Ge50 8.87 7.76 15.10; Ge54 2.20 8.91 15.08; Si55 0.45 10.64 15.07; F78 2.47 8.55 16.78; F81 4.72 8.29 16.63; F82 6.11 8.26 16.21", "the path's end": "Si42 6.77 6.71 13.72; Si43 4.37 9.45 14.39; Ge46 1.37 6.98 13.90; Ge50 9.47 7.96 15.42; Ge54 2.19 8.91 15.16; Si55 0.51 10.69 15.05; F78 2.17 8.37 16.84; F81 5.13 8.48 15.52; F82 7.58 7.58 14.98"}, "notes_on_the_results": {"doubts": ["By the path's end, Si42–Ge50 parted too. The search didn't ask for that, and the energies include it."]}, "run_times": ["r²SCAN+rVV10 relaxation in VASP, with the learned potential PET-MAD choosing the steps, 2 runs (80 atoms): 588 to 667 s each on 16 vCPUs (AMD EPYC).", "r²SCAN+rVV10 single point in VASP, after a rough start in RPBE, 12 runs (80 to 82 atoms): 293 to 4,300 s each on 32 vCPUs (AMD EPYC, Intel Xeon).", "search for the step's paths with the learned potential PET-MAD and D3(BJ), 2 runs (82 atoms): 1,435 to 3,646 s each on 16 vCPUs (AMD EPYC).", "starts for a second search with the learned potential PET-MAD and D3(BJ), 2 runs (82 atoms): 245 to 250 s each on 8 vCPUs (AMD EPYC, Intel Xeon).", "searches for saddles and their ends with a learned potential, and not DFT, 2 runs (82 atoms): 180 to 217 s each on one shared H100.", "search for the lowest product with the learned potential PET-MAD and D3(BJ) (82 atoms): 406 s on 16 vCPUs (AMD EPYC).", "r²SCAN+rVV10 relaxation of a molecule in VASP, with the learned potential PET-MAD choosing the steps (2 atoms): 123 s on 8 vCPUs (AMD EPYC).", "r²SCAN+rVV10 single point of a molecule in VASP, after a rough start in RPBE (2 atoms): 95 s on 8 vCPUs (AMD EPYC).", "r²SCAN+rVV10 relaxation in VASP, with the learned potential PET-MAD choosing the steps, 7 runs (80 to 82 atoms): 333 to 1,897 s each on 32 vCPUs (AMD EPYC).", "rev-vdW-DF2 single point of a molecule in VASP, after a rough start in RPBE (2 atoms): 82 s on 8 vCPUs (AMD EPYC).", "RPBE single point of a molecule in VASP, after a rough start in RPBE (2 atoms): 48 s on 8 vCPUs (AMD EPYC).", "HSE06-D3(BJ) single point of a molecule in VASP, after a rough start in RPBE (2 atoms): 30 s on 8 vCPUs (AMD EPYC).", "rev-vdW-DF2 single point in VASP, after a rough start in RPBE, 6 runs (80 to 82 atoms): 216 to 2,237 s each on 16 vCPUs (AMD EPYC, Intel Xeon).", "RPBE single point in VASP, after a rough start in RPBE, 6 runs (80 to 82 atoms): 174 to 1,224 s each on 16 vCPUs (AMD EPYC, Intel Xeon).", "HSE06-D3(BJ) single point in VASP, after a rough start in RPBE, 6 runs (80 to 82 atoms): 872 to 1,684 s each on 32 vCPUs (AMD EPYC).", "r²SCAN+rVV10 force constants by finite differences in VASP, 6 runs (80 to 82 atoms): 3,140 to 5,747 s each on 32 vCPUs (AMD EPYC, Intel Xeon).", "r²SCAN+rVV10 force constants by finite differences in VASP (2 atoms): 323 s on 8 vCPUs (AMD EPYC).", "r²SCAN+rVV10 search for saddles and their ends in VASP, with the learned potential PET-MAD choosing the steps (82 atoms): 65,870 s on 32 vCPUs (AMD EPYC).", "search for open lines to the bond with the learned potential PET-MAD and D3(BJ) (82 atoms): 535 s on 16 vCPUs (AMD EPYC).", "r²SCAN+rVV10 search for a direct attack in VASP, with the learned potential PET-MAD choosing the steps (82 atoms): 15,809 s on 32 vCPUs (AMD EPYC).", "search for an intact product with the learned potential PET-MAD and D3(BJ) (82 atoms): 326 s on 16 vCPUs (AMD EPYC)."]}